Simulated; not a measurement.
{"formula": "La4SiBi2", "space_group": "I-42d", "property": "relaxed structure and formation energy", "method": {"name": "r²SCAN+rVV10", "program": "our DFT code", "known_error": "On compounds with a large volume per atom in our tests, it missed measured formation enthalpies by 0.06 eV per atom and volumes by 1.7% on average. Its competing phases and elements may have used any of our builds. Put on one zero, their energies agreed within 0.13 meV per atom in nine of ten, but about one magnetic run in fifty ended in another state."}, "notes": ["A learned potential took the relaxation's first steps, and DFT finished it. No distortion of lower symmetry was looked for, except any that an order of spins or orbitals brings, so the crystal may be unstable against one.", "The values with spin–orbit coupling rest on a further run, with no atom moved and the spins started along c. All the others leave it out. In our tests on six compounds, our DFT code and VASP differed by 0.01 eV per atom on average in the coupling's effect on the formation energy.", "The hull is built from a list of measured and predicted phases of these elements, in the same method. Most of those were relaxed by a learned potential and then loosely by DFT, which in a few left the potential's cell as it was.", "Without spin–orbit coupling, which lowers free atoms of Tl, Pb, Bi and Po, the cohesive energy is too high.", "The states at the Fermi level are averaged over about 0.1 eV.", "The formation energy is relative to double hcp La, diamond Si and rhombohedral Bi.", "Our list of phases has no other structure of this formula, so none was compared."], "caution": "Some of these results are doubtful; see the notes after them.", "values": {"formation_energy_eV_per_atom": -1.012, "energy_above_hull_meV_per_atom": 19, "cohesive_energy_eV_per_atom": 4.84, "band_gap_eV": 0.0, "states_at_fermi_level_per_eV_per_atom": 0.66, "unenhanced_sommerfeld_coefficient_mJ_per_K2_per_mol_of_atoms": 1.56, "density_g_per_cm3": 7.35, "volume_Å3_per_atom": 32.31, "magnetic_order": "ferromagnetic", "kind_of_order_is_decided_in_this_method": true, "net_moment_μB_per_formula_unit": 1.58, "formation_energy_with_spin_orbit_eV_per_atom": -1.002, "band_gap_with_spin_orbit_eV": 0.0, "states_at_fermi_level_with_spin_orbit_per_eV_per_atom": 0.67, "dimensions_of_bonding": 3, "is_polar": false, "nearest_neighbours_Å": {"La–Si": 3.03, "La–Bi": 3.26}, "neighbours": {"La": "2 Si at 3.03 and 3.50 Å, 4 Bi at 3.26 to 3.53 Å and 3 La (1 at 3.48, 1 at 3.83 and 1 at 3.97 Å)", "Si": "8 La (4 at 3.03 and 4 at 3.50 Å)", "Bi": "8 La at 3.26 to 3.53 Å"}, "lowest_mixture_of_other_formulas": [{"formula": "La5SiBi2", "space_group": "Pnma", "share_of_atoms": 0.457, "formation_energy_eV_per_atom": -0.944, "structure_is_by_analogy": true}, {"formula": "LaBi", "space_group": "Fm-3m", "share_of_atoms": 0.343, "formation_energy_eV_per_atom": -1.305, "structure_is_from": "the Materials Project"}, {"formula": "La4Si3", "space_group": "I-43d", "share_of_atoms": 0.2, "formation_energy_eV_per_atom": -0.764, "structure_is_by_analogy": true}], "energy_above_that_mixture_meV_per_atom": 19}, "structure": {"cell": {"a": 9.6, "c": 9.815}, "sites": [["La", "16e", 0.0685, 0.1952, 0.2941], ["Si", "4a", 0, 0, 0], ["Bi", "8d", 0.3878, 0.25, 0.125]], "relaxed_in": "r²SCAN+rVV10", "before_relaxation": {"source": "a guess, made by putting other elements into a structure that a learned potential had relaxed, and scaling its cell", "space_group": "I-42d", "cell": {"a": 9.623, "c": 9.77}, "sites": [["La", "16e", 0.0689, 0.1919, 0.295], ["Si", "4a", 0, 0, 0], ["Bi", "8d", 0.3844, 0.25, 0.125]]}}, "notes_on_the_results": {"notes": ["DFT often gives a metal weak moments that the real one lacks, so this one's may not be real."]}, "run_times": {"relaxation_and_ground_state": ["The learned potential PET-MAD, first guess at the structure, which DFT may not use (14 atoms): 10 s on 4 vCPUs (AMD EPYC).", "Our DFT code, r²SCAN+rVV10 single point, 2 runs (14 atoms): 20 s (72 k-points, light settings) and 37 s (3×3×3 k-mesh, spin-polarised) on 4 vCPUs (AMD EPYC).", "Our DFT code, r²SCAN+rVV10 single point, 9 runs (14 atoms): from 14 s (192 k-points) to 62 s (72 k-points, spin-polarised, light settings) on 16 vCPUs (AMD EPYC), summing to 4.7 min.", "Our DFT code, r²SCAN+rVV10 relaxation, 2 runs (14 atoms, 5×5×5 k-mesh, 6 steps): 21 s and 57 s (spin-polarised) on 16 vCPUs (AMD EPYC).", "Our DFT code, r²SCAN+rVV10 single point with band energies (14 atoms, 192 k-points, bands at 59 k-points, spin-polarised): 67 s on 16 vCPUs (AMD EPYC).", "Our DFT code, r²SCAN+rVV10 single point with density of states (14 atoms, 45 k-points, 360-point k-mesh for the density of states, spin-polarised): 32 s on 16 vCPUs (AMD EPYC).", "Our DFT code, r²SCAN+rVV10+SOC single point with density of states (14 atoms, 45 k-points, 360-point k-mesh for the density of states): 95 s on 16 vCPUs (AMD EPYC).", "Together these used 2.5 vCPU-hours."]}}